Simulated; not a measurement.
{"material": "amorphous SiO₂/largely crystalline HfO₂ with an oxide layer of 75% Ge and 25% Th", "family": "dipole layers between amorphous silica and largely crystalline hafnia", "design": {"dopant": "Ge", "codopant": "Th", "share": 25}, "added_cations_1e14_per_cm2": {"Ge": 5.44, "Th": 1.81}, "method": "Learned potentials made this structure. NEP89 quenched the two films, and PET-MAD relaxed them, and then, with every mass set to 25 u, melted the middle of the stack at 5000 K, held it at 3200 K for 4.5 ps, cooled it to 1400 K in 9 ps and then to 100 K, and relaxed it. r²SCAN at 500 eV (PAW, Γ point, dipole correction) then relaxed it for up to 12 steps, towards 0.12 eV/Å. Atoms tagged 0 stayed where the potentials put them, and those tagged 2 moved as one body. The undoped stacks' and crystalline oxides' values were calculated beforehand in the DFT code, with the same PAW files. A threshold shift is the vacuum step of a blank, which is the same stack with a layer of HfO₂, less this stack's.", "check_against_measurements": "This method missed its check: for six elements, differences between mean shifts were 0.32 V off, where 0.25 was allowed and predicting no change gives 0.44. That supports a large change's direction, and not its size. The other quantities are unchecked. No measured shift was compared for Ge. No measured shift was compared for Th.", "limits": "There is no silicon channel, gate metal or fixed charge, and the layer was put at the interface by hand. The potentials have no explicit long-range electrostatics. PET-MAD's energies favour large dipoles more than r²SCAN's do, so it probably exaggerates differences between layers. The slab's free faces can set its gap. The melt's height is fixed by an assumed volume for each oxide, which the added thickness mostly repeats.", "note": "This is one small glass. Its step scatters from glass to glass by 0.6 to 1.2 V, depending on the layer, so only the mean of many is a prediction. A state's shares are as the DFT code divides it among the atoms, and another division would give other shares.", "zero_of_the_shifts": "The blank only adds HfO₂ to HfO₂, which should shift nothing, yet its vacuum step lies 0.26 ± 0.05 V from that of the stack with no layer, for an unknown cause. So the zero of these shifts is unsure by about that much, and those from the blank were mostly more negative than the measured ones. This layer's mean shift is negative from the blank and positive from the stack with no layer, so the calculation doesn't show which way it moves a threshold.", "threshold_shift_of_all_cells_V": {"mean": -0.106, "standard_error": 0.07, "cells": 124, "mean_from_the_stack_with_no_layer": 0.166}, "r2SCAN": {"vacuum_step_hafnia_less_silica_eV": -2.432, "slab_gap_eV": 3.647, "highest_filled_state_shares": {"O": 0.93, "Si": 0.01, "Hf": 0.03, "Ge": 0.01, "Th": 0.02}, "lowest_empty_state_shares": {"O": 0.5, "Si": 0.0, "Hf": 0.28, "Ge": 0.19, "Th": 0.03}, "threshold_shift_V": 0.752, "largest_force_left_eV_per_angstrom": 0.059, "dopants": {"Ge": {"effective_coordination_number": 4.09, "oxygen_bond_angstrom": 1.759, "share_of_its_oxygens_on_Si": 0.27, "share_of_its_oxygens_on_Hf": 0.64}, "Th": {"effective_coordination_number": 5.82, "oxygen_bond_angstrom": 2.366, "share_of_its_oxygens_on_Si": 0.14, "share_of_its_oxygens_on_Hf": 0.71}}, "Si_O_Si_bridges": 42, "oxygens_on_one_Si": 12, "O_O_bonds": 0}, "structure_from_the_learned_potentials": {"cell_angstrom": [10.5, 10.5, 29.0], "elements": "O O Si O O Si O Si Si O O O Si O O O O O O O O O O Si O O O O O Si Si O Si Si O O O O Si O O O O Si Si O Si Si Si O O Si Si O Si O O O Si O O O Si O Si O O Si O O O Si O O Hf O O O Hf O Hf O O O O O O Hf O O Hf O O O O O Hf O Hf O Hf O Hf O Hf Hf O Hf Hf Hf O Hf O O Hf O O Hf O Hf O Hf O O O O O O O O Hf Hf O Hf O O O O Hf O Hf O O O O O O Ge Ge O O Ge Ge O O O Ge O O Ge Th O O O O Th O O", "tags": "101110010000011110111100011001100101111000100010100000101101001000011010121221211211122112111121122211222212222121212122112212211112111222211212111111111111111111111111", "positions_angstrom": [[6.4, 6.64, 10.757], [4.267, 9.809, 8.704], [5.535, 2.024, 15.116], [10.037, 5.668, 12.562], [3.022, 2.892, 11.654], [1.011, 0.326, 6.657], [6.202, 9.382, 6.784], [5.996, 1.174, 12.354], [4.406, 6.244, 7.126], [1.91, 1.123, 5.555], [3.037, 5.492, 7.516], [6.726, 3.792, 5.096], [10.164, 8.204, 6.544], [1.161, 6.653, 9.904], [5.496, 5.996, 18.304], [4.44, 1.031, 15.708], [8.911, 3.486, 11.36], [7.624, 4.59, 7.514], [2.068, 9.134, 10.197], [4.594, 0.726, 11.736], [2.116, 0.567, 12.655], [2.715, 1.06, 10.01], [8.337, 10.475, 7.774], [10.288, 6.881, 9.086], [7.386, 8.302, 8.823], [2.052, 3.97, 9.333], [7.738, 8.743, 11.48], [5.408, 3.419, 7.378], [9.9, 5.67, 8.08], [3.062, 1.28, 11.578], [7.881, 9.334, 12.984], [10.489, 1.35, 7.362], [3.357, 1.663, 6.082], [2.821, 4.204, 10.752], [8.288, 2.269, 6.442], [2.082, 5.206, 11.852], [4.257, 4.902, 10.468], [9.367, 9.804, 13.328], [7.606, 7.646, 10.299], [9.252, 4.658, 5.592], [2.946, 2.609, 7.363], [0.332, 9.541, 5.931], [5.037, 5.637, 12.832], [2.288, 4.052, 7.691], [7.985, 3.82, 6.124], [8.599, 2.178, 9.078], [7.826, 2.799, 10.355], [4.647, 9.438, 7.163], [2.762, 10.171, 9.221], [0.233, 6.815, 5.909], [1.908, 10.267, 7.881], [6.268, 4.406, 8.367], [8.918, 1.454, 7.681], [4.84, 5.424, 5.76], [1.045, 5.203, 13.097], [10.433, 8.205, 8.158], [6.111, 8.388, 16.9], [6.707, 3.846, 9.807], [7.622, 9.087, 7.438], [9.047, 6.923, 10.139], [4.16, 0.255, 6.31], [5.475, 5.844, 8.334], [9.438, 4.148, 12.726], [4.175, 7.852, 6.916], [10.364, 5.351, 6.548], [8.543, 8.26, 6.385], [1.026, 4.237, 6.69], [4.931, 6.151, 11.297], [1.585, 1.047, 15.756], [4.233, 2.712, 5.166], [7.004, 1.723, 11.219], [5.255, 3.833, 5.781], [6.254, 2.67, 18.066], [6.739, 0.738, 23.844], [7.105, 2.36, 19.913], [6.742, 4.237, 23.854], [1.487, 0.736, 23.844], [9.044, 9.04, 18.399], [2.783, 9.478, 23.475], [1.382, 10.019, 18.142], [3.974, 7.615, 17.083], [9.509, 2.486, 22.085], [7.82, 6.993, 19.515], [5.7, 0.764, 20.237], [4.607, 7.234, 15.094], [9.18, 7.738, 23.896], [6.787, 5.984, 21.892], [9.979, 3.914, 18.288], [2.862, 7.742, 20.199], [6.784, 9.487, 21.887], [1.838, 6.204, 19.677], [3.168, 3.664, 14.495], [3.056, 9.019, 15.978], [1.617, 5.882, 14.443], [6.788, 2.494, 21.89], [5.802, 4.315, 20.193], [4.632, 4.162, 17.939], [1.535, 5.982, 21.892], [2.786, 2.481, 23.478], [6.739, 7.739, 23.845], [10.039, 0.428, 18.552], [10.126, 6.102, 18.091], [8.035, 9.484, 23.47], [4.255, 9.48, 22.085], [0.121, 0.735, 22.37], [8.036, 2.484, 23.474], [0.372, 0.463, 20.311], [8.036, 5.984, 23.477], [2.784, 5.979, 23.479], [0.121, 7.734, 22.371], [3.929, 7.732, 23.902], [0.701, 6.518, 16.142], [3.934, 4.23, 23.904], [3.054, 0.992, 19.927], [5.37, 7.732, 22.374], [0.213, 7.595, 20.178], [4.258, 5.982, 22.091], [2.007, 2.987, 15.879], [1.487, 7.731, 23.847], [0.124, 4.235, 22.375], [3.148, 4.489, 19.405], [2.284, 9.67, 19.912], [9.18, 0.732, 23.895], [9.507, 9.486, 22.079], [5.557, 7.637, 20.31], [3.928, 0.726, 23.897], [1.538, 2.491, 21.891], [3.875, 7.371, 11.111], [0.605, 4.345, 20.054], [2.117, 6.912, 17.748], [4.544, 5.094, 14.663], [5.375, 4.234, 22.378], [4.078, 9.399, 18.375], [2.129, 2.716, 19.795], [8.463, 3.72, 19.518], [4.26, 2.484, 22.091], [1.534, 9.482, 21.888], [9.183, 4.233, 23.898], [5.369, 0.732, 22.372], [7.383, 8.215, 14.093], [3.072, 0.189, 16.938], [1.491, 4.234, 23.852], [0.686, 4.292, 16.591], [9.508, 5.984, 22.088], [5.636, 2.265, 13.524], [6.748, 10.484, 13.125], [3.17, 2.639, 17.535], [7.575, 2.529, 16.856], [8.195, 5.13, 15.224], [8.148, 0.706, 19.461], [7.028, 1.49, 15.611], [6.329, 6.051, 19.905], [6.321, 7.666, 15.307], [3.788, 5.38, 16.602], [1.46, 7.946, 12.579], [8.251, 4.052, 13.851], [9.421, 7.44, 18.992], [5.488, 3.546, 15.786], [6.616, 5.873, 15.283], [2.136, 7.62, 11.022], [6.501, 9.443, 19.294], [9.355, 6.328, 15.4], [0.708, 2.279, 18.497], [0.478, 8.375, 15.695], [9.132, 1.958, 17.39], [1.015, 9.625, 13.971], [0.403, 3.64, 13.377], [8.229, 4.177, 16.727]]}, "structure_after_r2SCAN": {"cell_angstrom": [10.5, 10.5, 29.0], "elements": "O O Si O O Si O Si Si O O O Si O O O O O O O O O O Si O O O O O Si Si O Si Si O O O O Si O O O O Si Si O Si Si Si O O Si Si O Si O O O Si O O O Si O Si O O Si O O O Si O O Hf O O O Hf O Hf O O O O O O Hf O O Hf O O O O O Hf O Hf O Hf O Hf O Hf Hf O Hf Hf Hf O Hf O O Hf O O Hf O Hf O Hf O O O O O O O O Hf Hf O Hf O O O O Hf O Hf O O O O O O Ge Ge O O Ge Ge O O O Ge O O Ge Th O O O O Th O O", "tags": "101110010000011110111100011001100101111000100010100000101101001000011010121221211211122112111121122211222212222121212122112212211112111222211212111111111111111111111111", "positions_angstrom": [[6.423, 6.646, 10.719], [4.267, 9.809, 8.704], [5.362, 2.08, 14.925], [10.039, 5.628, 12.506], [3.131, 2.896, 11.589], [1.011, 0.326, 6.657], [6.202, 9.382, 6.784], [5.939, 1.136, 12.242], [4.406, 6.244, 7.126], [1.91, 1.123, 5.555], [3.037, 5.492, 7.516], [6.726, 3.792, 5.096], [10.164, 8.204, 6.544], [1.184, 6.662, 9.871], [5.956, 5.616, 18.011], [4.33, 1.083, 15.613], [8.949, 3.424, 11.352], [7.624, 4.59, 7.514], [2.07, 9.193, 10.236], [4.573, 0.623, 11.585], [2.123, 0.656, 12.617], [2.674, 1.101, 9.949], [8.337, 10.475, 7.774], [10.288, 6.881, 9.086], [7.386, 8.302, 8.823], [2.018, 3.959, 9.32], [7.755, 8.762, 11.455], [5.408, 3.419, 7.378], [9.9, 5.67, 8.08], [3.077, 1.288, 11.502], [7.879, 9.385, 12.943], [10.489, 1.35, 7.362], [3.357, 1.663, 6.082], [2.849, 4.188, 10.69], [8.288, 2.269, 6.442], [2.092, 5.16, 11.801], [4.253, 4.913, 10.358], [9.349, 9.908, 13.276], [7.625, 7.658, 10.287], [9.252, 4.658, 5.592], [2.946, 2.609, 7.363], [0.332, 9.541, 5.931], [5.013, 5.623, 12.698], [2.288, 4.052, 7.691], [7.985, 3.82, 6.124], [8.599, 2.178, 9.078], [7.825, 2.794, 10.341], [4.647, 9.438, 7.163], [2.764, 10.188, 9.209], [0.233, 6.815, 5.909], [1.908, 10.267, 7.881], [6.268, 4.406, 8.367], [8.918, 1.454, 7.681], [4.84, 5.424, 5.76], [1.057, 5.244, 13.018], [10.433, 8.205, 8.158], [5.916, 8.333, 16.736], [6.725, 3.87, 9.815], [7.622, 9.087, 7.438], [9.065, 6.929, 10.152], [4.16, 0.255, 6.31], [5.475, 5.844, 8.334], [9.429, 4.119, 12.709], [4.175, 7.852, 6.916], [10.364, 5.351, 6.548], [8.543, 8.26, 6.385], [1.026, 4.237, 6.69], [4.938, 6.161, 11.177], [1.393, 1.072, 15.58], [4.233, 2.712, 5.166], [6.986, 1.701, 11.16], [5.255, 3.833, 5.781], [6.106, 2.553, 17.797], [6.682, 0.598, 23.582], [6.928, 2.244, 19.642], [6.685, 4.098, 23.592], [1.431, 0.596, 23.582], [8.904, 8.949, 18.12], [2.726, 9.338, 23.213], [1.171, 9.899, 17.85], [3.708, 7.862, 16.698], [9.452, 2.346, 21.823], [7.831, 6.996, 19.507], [5.564, 0.628, 19.997], [4.479, 7.424, 14.747], [9.124, 7.598, 23.634], [6.73, 5.844, 21.63], [9.829, 3.841, 18.082], [2.787, 7.665, 19.934], [6.727, 9.348, 21.625], [1.777, 6.144, 19.391], [3.117, 3.67, 14.326], [2.863, 9.292, 15.699], [1.657, 5.844, 14.393], [6.731, 2.354, 21.628], [5.682, 4.152, 20.02], [4.602, 4.2, 17.622], [1.479, 5.842, 21.63], [2.729, 2.342, 23.216], [6.683, 7.599, 23.583], [9.893, 0.348, 18.298], [10.033, 6.037, 17.942], [7.978, 9.344, 23.208], [4.199, 9.34, 21.823], [0.065, 0.596, 22.108], [7.979, 2.344, 23.212], [0.252, 0.28, 20.056], [7.979, 5.845, 23.215], [2.728, 5.84, 23.218], [0.064, 7.595, 22.109], [3.872, 7.592, 23.64], [0.535, 6.497, 15.993], [3.877, 4.09, 23.642], [2.868, 0.918, 19.279], [5.313, 7.592, 22.112], [0.188, 7.61, 19.926], [4.201, 5.842, 21.829], [1.698, 3.016, 15.429], [1.43, 7.592, 23.585], [0.068, 4.095, 22.113], [3.09, 4.509, 19.089], [2.088, 9.544, 19.599], [9.123, 0.592, 23.634], [9.45, 9.346, 21.817], [5.471, 7.412, 20.006], [3.871, 0.587, 23.636], [1.481, 2.352, 21.629], [3.884, 7.38, 11.003], [0.548, 4.272, 19.798], [1.977, 6.95, 17.487], [4.366, 5.205, 14.488], [5.318, 4.094, 22.116], [3.896, 9.372, 18.113], [2.057, 2.723, 19.432], [8.32, 3.606, 19.312], [4.204, 2.345, 21.829], [1.477, 9.343, 21.626], [9.127, 4.093, 23.636], [5.313, 0.592, 22.11], [7.414, 8.272, 14.076], [2.892, 0.452, 16.898], [1.434, 4.095, 23.591], [0.507, 4.265, 16.404], [9.451, 5.845, 21.826], [5.456, 2.258, 13.33], [6.687, 10.48, 13.059], [2.903, 2.704, 17.215], [7.466, 2.472, 16.628], [8.011, 5.14, 15.114], [7.988, 0.6, 19.163], [6.887, 1.548, 15.325], [6.395, 5.864, 19.689], [6.189, 7.702, 15.108], [3.857, 5.616, 16.461], [1.479, 7.846, 12.552], [8.201, 4.044, 13.768], [9.351, 7.411, 18.796], [5.332, 3.614, 15.583], [6.45, 5.911, 15.084], [2.151, 7.639, 10.975], [6.393, 9.281, 19.049], [9.186, 6.32, 15.291], [0.521, 2.194, 18.338], [0.365, 8.319, 15.5], [9.021, 1.883, 17.115], [1.026, 9.649, 13.88], [0.409, 3.651, 13.426], [8.088, 4.135, 16.567]]}, "run_times": ["melt and quench of 2 cells with the learned potential PET-MAD, 64 runs (168 atoms): 2,076 to 5,942 s each on 4 vCPUs (AMD EPYC, Intel Xeon).", "r²SCAN relaxation, 127 runs (168 atoms): 163 to 1,431 s each on 16 vCPUs (AMD EPYC, Intel Xeon).", "HSE06 single point, 4 runs (168 atoms): 518 to 877 s each on 16 vCPUs (AMD EPYC, Intel Xeon)."]}